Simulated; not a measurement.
{"material": "amorphous SiO₂/largely crystalline HfO₂ with an oxide layer of 75% V and 25% Lu", "family": "dipole layers between amorphous silica and largely crystalline hafnia", "design": {"dopant": "Lu", "codopant": "V", "share": 75}, "added_cations_1e14_per_cm2": {"Lu": 1.81, "V": 5.44}, "method": "Learned potentials made this structure. NEP89 quenched the two films, and PET-MAD relaxed them, and then, with every mass set to 25 u, melted the middle of the stack at 5000 K, held it at 3200 K for 4.5 ps, cooled it to 1400 K in 9 ps and then to 100 K, and relaxed it. r²SCAN at 500 eV (PAW, Γ point, dipole correction) then relaxed it for up to 12 steps, towards 0.12 eV/Å. Atoms tagged 0 stayed where the potentials put them, and those tagged 2 moved as one body. The undoped stacks' and crystalline oxides' values were calculated beforehand in the DFT code, with the same PAW files. A threshold shift is the vacuum step of a blank, which is the same stack with a layer of HfO₂, less this stack's.", "check_against_measurements": "This method missed its check: for six elements, differences between mean shifts were 0.32 V off, where 0.25 was allowed and predicting no change gives 0.44. That supports a large change's direction, and not its size. The other quantities are unchecked. No measured shift was compared for Lu. No measured shift was compared for V.", "limits": "There is no silicon channel, gate metal or fixed charge, and the layer was put at the interface by hand. The potentials have no explicit long-range electrostatics. PET-MAD's energies favour large dipoles more than r²SCAN's do, so it probably exaggerates differences between layers. The slab's free faces can set its gap. The melt's height is fixed by an assumed volume for each oxide, which the added thickness mostly repeats.", "note": "This is one small glass. Its step scatters from glass to glass by 0.6 to 1.2 V, depending on the layer, so only the mean of many is a prediction. A state's shares are as the DFT code divides it among the atoms, and another division would give other shares.", "zero_of_the_shifts": "The blank only adds HfO₂ to HfO₂, which should shift nothing, yet its vacuum step lies 0.26 ± 0.05 V from that of the stack with no layer, for an unknown cause. So the zero of these shifts is unsure by about that much, and those from the blank were mostly more negative than the measured ones. This layer's mean shift is negative from the blank and positive from the stack with no layer, so the calculation doesn't show which way it moves a threshold.", "threshold_shift_of_all_cells_V": {"mean": -0.112, "standard_error": 0.066, "cells": 127, "mean_from_the_stack_with_no_layer": 0.15}, "r2SCAN": {"vacuum_step_hafnia_less_silica_eV": -2.109, "slab_gap_eV": 1.243, "highest_filled_state_shares": {"O": 0.93, "Si": 0.04, "Hf": 0.0, "V": 0.0, "Lu": 0.04}, "lowest_empty_state_shares": {"O": 0.21, "Si": 0.0, "Hf": 0.01, "V": 0.78, "Lu": 0.0}, "threshold_shift_V": 0.964, "largest_force_left_eV_per_angstrom": 0.088, "dopants": {"Lu": {"effective_coordination_number": 4.46, "oxygen_bond_angstrom": 2.127, "share_of_its_oxygens_on_Si": 0.56, "share_of_its_oxygens_on_Hf": 0.33}, "V": {"effective_coordination_number": 3.74, "oxygen_bond_angstrom": 1.708, "share_of_its_oxygens_on_Si": 0.23, "share_of_its_oxygens_on_Hf": 0.5}}, "Si_O_Si_bridges": 43, "oxygens_on_one_Si": 10, "O_O_bonds": 0}, "structure_from_the_learned_potentials": {"cell_angstrom": [10.5, 10.5, 30.0], "elements": "O O O O O O O O O Si O O Si Si O Si Si Si O O O O O O O Si O O O O O Si O O O O O O O O O O Si Si Si O Si O O O Si O O O Si Si O O Si Si Si O Si O Si Si O O Si O Si Si O Hf O O Hf Hf Hf O O Hf Hf O O O O Hf O O O O Hf Hf Hf Hf Hf O O O O Hf Hf O O O Hf O Hf O O O Hf Hf O O Hf O O Hf O Hf O O O Hf Hf O O O O O O Hf O O O O O O O O O O V O O O O O V V O O O V O O O O O Lu O O O Lu O O V V", "tags": "01101110110101000101001000100111001000011100110111111101000100000100111121112212122111121122111111222112222212221121222222121221111122122212111111111111111111111111111111", "positions_angstrom": [[2.528, 2.356, 7.914], [4.796, 8.202, 12.28], [8.452, 10.086, 10.603], [9.384, 2.866, 5.641], [5.421, 4.061, 12.375], [0.026, 4.099, 11.937], [10.383, 8.104, 10.061], [5.701, 1.542, 8.299], [4.468, 2.209, 10.769], [1.393, 7.501, 10.053], [9.777, 0.232, 5.91], [1.088, 6.052, 10.703], [1.121, 2.605, 8.688], [7.673, 0.671, 11.489], [4.651, 5.591, 5.371], [5.046, 5.304, 8.525], [5.757, 1.38, 6.686], [9.868, 9.657, 9.942], [10.267, 6.33, 7.726], [8.495, 5.56, 18.848], [6.161, 8.542, 8.028], [0.676, 4.146, 8.531], [7.266, 7.692, 13.185], [8.3, 8.687, 6.359], [2.06, 7.514, 8.512], [2.782, 2.344, 6.295], [2.716, 3.898, 11.761], [6.246, 7.569, 5.586], [6.214, 5.723, 7.493], [2.468, 0.682, 14.824], [0.478, 10.43, 10.777], [10.162, 5.519, 11.284], [2.756, 3.814, 5.607], [6.211, 10.37, 6.212], [6.609, 10.107, 12.337], [10.495, 1.789, 7.846], [9.468, 9.701, 8.365], [2.093, 6.323, 6.202], [4.251, 1.66, 6.073], [2.362, 8.219, 11.122], [1.225, 2.374, 10.253], [6.744, 8.012, 10.58], [6.706, 8.83, 6.532], [8.045, 3.649, 6.227], [3.74, 9.058, 11.357], [3.918, 2.401, 13.503], [3.29, 5.213, 6.19], [2.076, 5.886, 18.792], [6.973, 1.792, 10.534], [4.842, 6.616, 9.437], [4.112, 3.143, 12.06], [5.623, 3.985, 9.316], [4.492, 9.193, 9.909], [9.451, 6.415, 12.448], [1.117, 7.121, 7.24], [3.035, 2.228, 14.836], [1.428, 1.684, 5.646], [7.371, 4.934, 5.399], [9.78, 4.975, 8.492], [1.278, 3.107, 11.71], [6.162, 5.963, 5.888], [6.855, 2.518, 6.251], [9.676, 9.382, 6.794], [8.59, 4.231, 7.667], [10.389, 1.69, 6.214], [5.576, 8.078, 9.439], [3.717, 4.89, 7.72], [0.492, 8.458, 6.549], [6.375, 8.471, 12.093], [9.206, 5.293, 9.977], [5.691, 2.387, 9.702], [8.3, 6.503, 13.592], [3.536, 9.091, 24.629], [3.528, 4.352, 19.226], [3.476, 9.772, 17.192], [5.238, 5.515, 19.014], [1.787, 2.69, 24.199], [1.788, 7.939, 24.196], [8.806, 1.579, 20.51], [7.039, 6.65, 24.565], [8.772, 10.454, 19.183], [3.536, 5.275, 23.098], [5.288, 7.938, 24.197], [6.902, 0.255, 20.913], [7.068, 2.791, 20.464], [0.077, 0.167, 20.944], [6.971, 5.522, 20.989], [0.041, 0.025, 23.098], [8.78, 2.573, 18.644], [10.497, 8.248, 17.129], [0.035, 3.841, 24.622], [5.286, 9.405, 22.809], [1.638, 1.705, 20.598], [5.292, 1.668, 20.42], [6.987, 4.298, 19.003], [3.549, 9.517, 19.215], [5.761, 2.035, 16.885], [7.251, 7.981, 20.401], [0.038, 6.651, 24.565], [3.539, 1.401, 24.571], [1.788, 4.154, 22.807], [6.965, 9.509, 19.131], [5.321, 6.936, 20.478], [8.79, 9.409, 22.805], [1.79, 1.428, 22.617], [8.791, 6.68, 22.611], [8.787, 2.688, 24.192], [0.038, 9.092, 24.623], [0.195, 9.704, 19.0], [7.035, 3.839, 24.618], [5.284, 1.426, 22.611], [7.039, 1.399, 24.562], [8.83, 6.577, 20.478], [1.69, 6.933, 20.527], [5.287, 6.677, 22.613], [3.608, 8.758, 14.699], [5.286, 2.689, 24.192], [8.787, 4.158, 22.804], [8.793, 1.429, 22.609], [0.037, 5.274, 23.097], [1.79, 6.676, 22.614], [7.038, 0.023, 23.096], [1.847, 0.379, 19.103], [3.538, 3.842, 24.624], [5.019, 2.971, 18.762], [7.036, 5.274, 23.097], [3.538, 0.024, 23.102], [0.112, 5.629, 21.019], [6.838, 3.656, 17.162], [3.462, 8.03, 20.702], [3.471, 5.504, 20.928], [3.752, 0.266, 20.868], [1.79, 9.403, 22.805], [8.789, 7.941, 24.193], [1.854, 8.336, 18.797], [3.537, 6.649, 24.569], [0.038, 1.4, 24.568], [5.285, 4.156, 22.802], [10.308, 7.994, 20.108], [7.038, 9.09, 24.622], [7.631, 5.056, 13.776], [8.946, 9.596, 15.1], [10.494, 2.698, 20.558], [5.476, 0.161, 15.496], [1.487, 6.992, 17.433], [1.226, 2.013, 12.859], [1.932, 3.434, 15.122], [6.46, 2.532, 14.764], [5.156, 4.879, 14.961], [7.78, 8.613, 17.34], [3.8, 10.076, 15.55], [6.15, 4.096, 14.018], [0.661, 5.515, 16.634], [1.928, 3.466, 17.916], [3.319, 10.404, 12.06], [9.208, 1.78, 17.214], [3.959, 2.324, 16.163], [2.692, 7.12, 16.47], [10.368, 0.59, 17.355], [10.004, 3.045, 16.279], [5.576, 0.529, 18.662], [1.391, 0.036, 12.634], [8.412, 1.287, 12.757], [5.238, 8.399, 18.991], [3.325, 2.846, 20.545], [7.342, 0.539, 14.404], [8.827, 6.94, 15.098], [7.76, 1.122, 16.544], [1.035, 3.857, 16.538], [8.976, 8.331, 16.167]]}, "structure_after_r2SCAN": {"cell_angstrom": [10.5, 10.5, 30.0], "elements": "O O O O O O O O O Si O O Si Si O Si Si Si O O O O O O O Si O O O O O Si O O O O O O O O O O Si Si Si O Si O O O Si O O O Si Si O O Si Si Si O Si O Si Si O O Si O Si Si O Hf O O Hf Hf Hf O O Hf Hf O O O O Hf O O O O Hf Hf Hf Hf Hf O O O O Hf Hf O O O Hf O Hf O O O Hf Hf O O Hf O O Hf O Hf O O O Hf Hf O O O O O O Hf O O O O O O O O O O V O O O O O V V O O O V O O O O O Lu O O O Lu O O V V", "tags": "01101110110101000101001000100111001000011100110111111101000100000100111121112212122111121122111111222112222212221121222222121221111122122212111111111111111111111111111111", "positions_angstrom": [[2.528, 2.356, 7.914], [4.801, 8.197, 12.248], [8.455, 10.053, 10.586], [9.384, 2.866, 5.641], [5.407, 4.034, 12.298], [0.043, 4.102, 11.942], [10.393, 8.096, 10.073], [5.701, 1.542, 8.299], [4.446, 2.181, 10.707], [1.404, 7.497, 10.043], [9.777, 0.232, 5.91], [1.116, 6.047, 10.696], [1.121, 2.605, 8.688], [7.673, 0.658, 11.429], [4.651, 5.591, 5.371], [5.046, 5.304, 8.525], [5.757, 1.38, 6.686], [9.871, 9.64, 9.922], [10.267, 6.33, 7.726], [8.48, 5.455, 18.681], [6.161, 8.542, 8.028], [0.676, 4.146, 8.531], [7.269, 7.682, 13.142], [8.3, 8.687, 6.359], [2.06, 7.514, 8.512], [2.782, 2.344, 6.295], [2.714, 3.888, 11.747], [6.246, 7.569, 5.586], [6.214, 5.723, 7.493], [2.453, 0.648, 14.769], [0.483, 10.445, 10.716], [10.191, 5.514, 11.266], [2.756, 3.814, 5.607], [6.211, 10.37, 6.212], [6.6, 10.097, 12.273], [10.495, 1.789, 7.846], [9.468, 9.701, 8.365], [2.093, 6.323, 6.202], [4.251, 1.66, 6.073], [2.362, 8.224, 11.118], [1.222, 2.366, 10.253], [6.746, 7.988, 10.546], [6.706, 8.83, 6.532], [8.045, 3.649, 6.227], [3.743, 9.06, 11.334], [3.935, 2.335, 13.418], [3.29, 5.213, 6.19], [2.084, 5.794, 18.606], [6.97, 1.797, 10.514], [4.823, 6.616, 9.434], [4.103, 3.106, 11.995], [5.626, 3.993, 9.323], [4.492, 9.192, 9.892], [9.498, 6.451, 12.412], [1.117, 7.121, 7.24], [3.035, 2.187, 14.732], [1.428, 1.684, 5.646], [7.371, 4.934, 5.399], [9.78, 4.975, 8.492], [1.278, 3.096, 11.7], [6.162, 5.963, 5.888], [6.855, 2.518, 6.251], [9.676, 9.382, 6.794], [8.59, 4.231, 7.667], [10.389, 1.69, 6.214], [5.567, 8.067, 9.42], [3.717, 4.89, 7.72], [0.492, 8.458, 6.549], [6.377, 8.46, 12.046], [9.217, 5.285, 9.982], [5.69, 2.393, 9.676], [8.305, 6.482, 13.504], [3.508, 8.941, 24.462], [3.514, 4.24, 19.049], [3.471, 9.669, 17.061], [5.215, 5.417, 18.837], [1.759, 2.54, 24.032], [1.759, 7.789, 24.029], [8.8, 1.461, 20.352], [7.011, 6.5, 24.398], [8.752, 10.352, 19.033], [3.508, 5.125, 22.931], [5.259, 7.788, 24.03], [6.868, 0.117, 20.762], [7.059, 2.654, 20.296], [0.064, 0.029, 20.779], [6.947, 5.39, 20.821], [0.012, -0.125, 22.931], [8.836, 2.487, 18.504], [10.522, 8.19, 16.958], [0.007, 3.691, 24.455], [5.258, 9.255, 22.642], [1.631, 1.567, 20.441], [5.275, 1.548, 20.261], [6.974, 4.201, 18.856], [3.528, 9.391, 19.076], [5.755, 1.952, 16.758], [7.232, 7.857, 20.235], [0.01, 6.501, 24.398], [3.51, 1.251, 24.404], [1.76, 4.004, 22.64], [6.95, 9.4, 18.979], [5.308, 6.815, 20.311], [8.761, 9.259, 22.638], [1.761, 1.278, 22.45], [8.762, 6.53, 22.444], [8.759, 2.538, 24.024], [0.01, 8.942, 24.456], [0.172, 9.603, 18.833], [7.006, 3.689, 24.451], [5.256, 1.276, 22.444], [7.01, 1.249, 24.395], [8.815, 6.463, 20.31], [1.662, 6.798, 20.359], [5.259, 6.527, 22.446], [3.571, 8.704, 14.566], [5.257, 2.539, 24.025], [8.758, 4.008, 22.637], [8.764, 1.279, 22.442], [0.008, 5.124, 22.93], [1.762, 6.526, 22.446], [7.009, -0.127, 22.929], [1.83, 0.255, 18.936], [3.509, 3.692, 24.457], [5.026, 2.873, 18.624], [7.008, 5.124, 22.929], [3.509, -0.126, 22.935], [0.09, 5.505, 20.85], [6.87, 3.542, 17.028], [3.443, 7.886, 20.547], [3.44, 5.355, 20.757], [3.715, 0.147, 20.719], [1.762, 9.253, 22.638], [8.76, 7.791, 24.026], [1.837, 8.224, 18.653], [3.509, 6.499, 24.401], [0.009, 1.25, 24.401], [5.256, 4.006, 22.635], [10.28, 7.862, 19.915], [7.01, 8.94, 24.455], [7.642, 5.026, 13.622], [8.952, 9.54, 14.978], [10.486, 2.562, 20.439], [5.458, 0.103, 15.378], [1.496, 6.923, 17.272], [1.233, 1.991, 12.843], [1.961, 3.429, 14.98], [6.461, 2.486, 14.642], [5.202, 4.848, 14.882], [7.785, 8.518, 17.211], [3.786, 10.011, 15.43], [6.17, 4.065, 13.915], [0.659, 5.486, 16.462], [1.89, 3.407, 17.727], [3.318, 10.407, 12.038], [9.212, 1.726, 17.054], [3.961, 2.297, 16.057], [2.711, 7.079, 16.325], [10.355, 0.526, 17.215], [10.001, 2.976, 16.078], [5.563, 0.423, 18.517], [1.366, 0.001, 12.582], [8.438, 1.256, 12.691], [5.222, 8.293, 18.852], [3.292, 2.719, 20.351], [7.348, 0.502, 14.307], [8.839, 6.868, 15.02], [7.75, 1.036, 16.438], [1.008, 3.818, 16.36], [8.988, 8.274, 16.043]]}, "run_times": ["melt and quench of 2 cells with the learned potential PET-MAD, 64 runs (170 atoms): 2,165 to 5,495 s each on 4 vCPUs (AMD EPYC, Intel Xeon).", "r²SCAN relaxation, 128 runs (170 atoms): 115 to 897 s each on 16 vCPUs (AMD EPYC, Intel Xeon).", "HSE06 single point, 4 runs (170 atoms): 672 to 1,406 s each on 16 vCPUs (AMD EPYC, Intel Xeon)."]}